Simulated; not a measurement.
{"formula": "ZrPoO", "space_group": "P4/nmm", "property": "Bader charges", "method": {"name": "r²SCAN+rVV10, with Bader's analysis of the density", "program": "our DFT code", "known_error": "In our tests on over 100 crystals, our DFT code's and VASP's mean charges of an element differed by 0.01 e in the median, and by about 0.3 e at most, in perchlorates, where our DFT code's match a calculation with all the electrons."}, "notes": ["A Bader charge is not an oxidation state: in a salt it's usually smaller, and in an alloy it also counts how the atoms share the space.", "Our own script averages the atoms' charges, and gives any maximum of the density on a bond between two like atoms of a non-metal or metalloid to those atoms.", "The values leave out spin–orbit coupling.", "The remaining notes are on the crystal's structure and ground state.", "Nearly all the compounds of Po from which the hull is built are copies of like elements' compounds, so a missing competing phase is likelier than usual.", "Without spin–orbit coupling, the gap in r²SCAN+rVV10 of a compound of Pb, Bi or Po can be far wider than the real one, as it is in PbTe and Bi₂Te₃.", "With spin–orbit coupling a gap in r²SCAN+rVV10 is usually too narrow, so it needn't be nearer the real one than the gap without."], "values": {"mean_charges_e": {"Zr": 2.21, "Po": -0.85, "O": -1.36}, "mean_basin_volumes_Å3": {"Zr": 12.5, "Po": 39.6, "O": 11.1}}, "structure": {"origin_choice": 2, "cell": {"a": 3.694, "c": 9.264}, "sites": [["Zr", "2c", 0.25, 0.25, 0.1263], ["Po", "2c", 0.25, 0.25, 0.6821], ["O", "2a", 0.75, 0.25, 0]], "relaxed_in": "r²SCAN+rVV10", "starting_structure": "a guess, made by putting other elements into another crystal's structure, with its cell estimated from like compounds, by learned potentials and a fit to DFT's volumes"}, "ground_state": {"method": "r²SCAN+rVV10", "program": "our DFT code", "energy_above_hull_meV_per_atom": 24, "magnetic_order": "none"}, "notes_on_the_results": {"notes": ["The remaining notes are on the crystal's structure and ground state.", "Spin–orbit coupling takes the ground state's density of states at the Fermi level from 0.00 to 0.16 per eV per atom."]}, "run_times": {"this_property": ["Our DFT code, r²SCAN+rVV10 single point with Bader charges (6 atoms, 294 k-points): 15 s on 4 vCPUs (Intel Xeon)."]}}